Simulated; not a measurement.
{"formula": "Y3IrAl3Sn2", "space_group": "P-62m", "property": "optical response and colour of a metal", "method": {"name": "r²SCAN", "program": "dft", "known_error": "In our tests on 21 metals, its reflectance near 633 nm missed the measured one by 4 percentage points in the median, but by 19 to 28 in copper, TiN and AuAl₂, and in an earlier test by 38 in VN."}, "notes": ["The spectrum is that of independent particles, without local fields or spin–orbit coupling. The free electrons' damping isn't calculated, but taken as 0.1 eV. The transitions between bands are smeared by 0.1 eV, and their lifetimes, which would smooth peaks and dips, are left out.", "A reflectance is a flat surface's at normal incidence, and the colour is that of its mirror reflection in daylight. They and ε are means over polarisations. The film is free-standing and has that mean ε, and the sunlight is AM1.5G. The sphere is far smaller than the wavelength, and a value for a range is a mean over photon energy. The dip is the lowest clear local minimum from 390 to 750 nm, and its place is only rough.", "The lowest plasmon is taken as the first energy at which ε₁ rises through zero with an ε₂ under 2, or under 5 if that zero is sharp. The strongest peak of energy loss can lie far higher. Over 8 eV ε₁ often grazes zero, so the plasmon can be many eV wide, and another zero could have counted. Its energy hasn't been tested against measurement."], "values": {"unscreened_plasma_energy_of_free_electrons_eV": 3.01, "least_unscreened_plasma_energy_over_polarisations_eV": 2.93, "polarisation_of_plasmon_and_onset": "none, as they are those of the mean ε", "lowest_plasmon_eV": 14.58, "interband_onset_eV": null, "reflectance_percent": {"450 nm": 49, "550 nm": 49, "633 nm": 48, "650 nm": 49}, "permittivity_at_633_nm": {"ε1": 9.5, "ε2": 19}, "dip_in_reflectance": {"wavelength_nm": 520, "reflectance_percent": 45}, "interband_ε2": {"0.5 eV": 12, "0.75 eV": 7.6, "1 eV": 11, "1.25 eV": 13, "1.5 eV": 15, "2 eV": 18, "3 eV": 18, "5 eV": 8.5}, "colour_CIELAB": {"L*": 75, "a*": 2, "b*": -1, "C*": 2}, "sunlight_absorbed_by_an_opaque_piece_percent": 53, "daylight_through_a_10_nm_film_percent": 23, "width_of_hyperbolic_range_eV": 0.0, "absorption_of_a_small_sphere_in_water_um2_per_um3": {"400 to 700 nm": 10, "700 to 1350 nm": 3.3}, "mean_interband_ε2_from_800_to_2500_nm": 11}, "structure": {"cell": {"a": 7.243, "c": 4.321}, "sites": [["Y", "3f", 0.3962, 0, 0], ["Ir", "1a", 0, 0, 0], ["Al", "3g", 0.7823, 0, 0.5], ["Sn", "2d", "1/3", "2/3", 0.5]], "relaxed_in": "r²SCAN", "starting_structure": "a calculated one from the Open Quantum Materials Database"}, "ground_state": {"method": "r²SCAN", "program": "dft", "energy_above_hull_meV_per_atom": 50, "magnetic_order": "none"}, "notes_on_the_results": {"notes": ["The free electrons' plasma energy is 3.01 eV (2.9 across c and 3.2 along c). The mean ε₁ first rises through zero at 0.66 eV, but with an ε₂ of 11 that is too damped to count as a plasmon. The lowest zero that is sharp, or has little loss, is the plasmon at 14.58 eV.", "Up to 8 eV, the mean ε₂ of the transitions between bands has a local peak of 25 at 1.8 eV. It is already over 1 at 0.3 eV, the lowest energy that is looked at, so no onset is given. A clear window, in which it stays under 1 just above the plasmon, is looked for only where the plasmon lies under 5 eV.", "At 633 nm, depending on the polarisation, it reflects 47% across c and 50% along c, a contrast of 3 points.", "Between 0.5 and 5 eV, a small sphere of it in water absorbs with its most prominent peak at 0.64 eV, where its cross-section for each volume is 6.9 μm² per μm³ and ε is −1.7 + 5.9i for the polarisation that absorbs most. By 5 eV that cross-section has risen further, to 63. The sphere's plasmon needs ε₁ near −3.5 and a small ε₂.", "From 3.99 eV to 4.13 eV, ε₁ is negative for one polarisation and positive for another. But to count as hyperbolic it has to be larger in size than ε₂ in both, and no such range is 0.05 eV wide. Within that stretch it comes nearest at 4.08 eV, where ε is −4.9 + 14i across c and 0.68 + 14i along c."]}, "run_times": {"this_property": ["r²SCAN single point with independent-particle optics (9 atoms, 360 k-points, 122 bands, k·p interpolation between the k-points): 94 s on 4 vCPUs (AMD EPYC)."]}}